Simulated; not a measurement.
{"title": "A matched pair for the selective deposition of HfO₂: Hf(NMe₂)₄, with benzotriazole as the inhibitor, on Ru(0001) and on HfO₂", "precursor": "Hf(NMe₂)₄ [tetrakis(dimethylamido)hafnium]", "inhibitor": "benzotriazole", "co-reactant": "H₂O [water]", "series": ["Selective deposition: Hf(NMe₂)₄ [tetrakis(dimethylamido)hafnium], after each inhibitor, on two surfaces. The first is bare Ru(0001), and the second is amorphous HfO₂ with 6.7 OH per nm²"], "method": "Plane-wave PAW DFT, on periodic slabs. Learned potentials quenched any glass and proposed the poses and paths, and r²SCAN+rVV10 refined the lowest, so it gives the structures, bond lengths and charges. The other functionals' energies are single points on those structures, with hybrids only where the slab has a gap. A lower pose or path may exist, and only a few sorts of first reaction were searched. On a layer those were up to three sorts at what is left of the surface, and one attack on the inhibitor.", "known_errors": "Such calculations failed our test of whether they predict a measured selectivity. A kinetic rule, which we fixed beforehand, turned their energies into a call of growth on one surface, on the other, or with no selectivity. It was right for 22 of 50 published cases (44%), where always saying “no selectivity” is right for 25. Of the 25 selective cases it got 6 and had 3 backwards, and it called 9 of the other 25 selective. Where all the functionals agreed it was right for 19 of 38. On 24 further cases it got 11, as does that same guess. This tests the slabs, the energies and that rule together, and says nothing of any one energy's accuracy. The simpler comparisons of rates that are given here weren't tested themselves, and neither they nor the methods' agreement should be read as a forecast of whether or where a film grows. Each surface is one small, ideal patch, which is taken to stay as it is. A rate is that of the most reactive site that was found, however scarce, so a face with few such sites can seem as reactive as one with many. Steps, grain boundaries, dirt, later reactions, the precursor's decomposition in the gas and the growth of nuclei are left out, so a ratio of first steps' rates isn't a film's selectivity. This method's transition states missed our check against measurements: r²SCAN+rVV10 put 18 of 19, mostly of small molecules on silicon and metals, lower against the gas than experiments do, and was off by 0.38 eV on average (76% of their mean size, or 3.7 decades in a rate at 250 °C), and rev-vdW-DF2 by 0.30 eV (59%). A second check judged r²SCAN+rVV10's mean errors by pass marks that we fixed beforehand. Its measurements are mostly of small molecules, and its desorptions mostly of weakly bound ones, near 200 K. The 55 free-energy barriers to desorption from metals were 22% off, mostly too high, which passes, but is no better than guessing one value for all (rev-vdW-DF2 was 30% off, mostly too low, and misses). Without Au and Ag r²SCAN+rVV10's error is 32%, which would miss. The 31 on bare oxides and graphite were 18% off, which passes (rev-vdW-DF2 was 29% off, and misses). The 20 prefactors of desorption were 1.5 decades off, mostly too high, which only just passes, but is no better than guessing one value for all. The 16 free-energy barriers to a first reaction on metals were 26% off, mostly too low, which misses (rev-vdW-DF2 was 26% off, mostly too low, and misses). The 14 free-energy barriers to a layer's decomposition on metals were 51% off, mostly too high, which misses, and is no better than guessing one value for all (rev-vdW-DF2 was 50% off, and misses). The worst was four times too high, in a perfect layer that left its fragments no free site, and 3 more layers gave no value. The 10 chances that a precursor reacts at a collision were 4.2 decades off, too high in 8, which misses, and is no better than guessing one value for all (rev-vdW-DF2 was 4.0 decades off, too high in 8, and misses). About half of those references are our estimates from the dose that saturates a face, whereas the calculation is for its best site. The 12 chances that H₂ or CH₄ reacts at a collision with a metal were 1.6 decades off, too high in 12, which passes (rev-vdW-DF2 was 1.0 decades off, too high in 10, and passes). The 43 full layers' densities were 27% off, which misses. On metals the outcome was right for 42 of 43 molecules that react on heating, and 18 of 27 that leave whole, which misses. Another 5 of its slowest cases hadn't ended. No rate was checked for a precursor of Mo, Ru or Hf, on a native oxide, or for any precursor on a layer.", "definitions": "Energies are electronic ones, in eV, with no zero-point term. A binding energy, a top and a reaction energy count from the surface and the molecule apart, and are negative where they lie lower. A reaction's top is its highest saddle, or what stands in for one, and its products may lie higher still. Its barrier is that top above the whole molecule's bound state, as it's given. No barrier was searched between that state and the gas or a path's start, so the desorption barrier is taken as the binding's size. A reaction's values are those of the site where its path was followed, and its product may lie lower at another. A table of the fastest reaction's rates takes each method's own fastest at each temperature. But on a layer each reaction's way in from the gas was followed too, and gives the top where it's the harder step. A layer's loss counts from the intact layer, with any co-reactant apart. It's that of one of the better-held molecules, so a weaker one may go sooner, and the last ones later. A method that has no value for it is given r²SCAN+rVV10's in the fates. Those and the uptakes are a freshly dosed layer's, before any co-reactant. A star marks what is bound to the surface, and ·H a molecule or ligand that has taken up a hydrogen.", "rates": {"about": "Rates are by transition-state theory, from each named method's energies on r²SCAN+rVV10's structures, with a value for each temperature. The spread is the range of the methods' logarithms. rev-vdW-DF2 and optB88-vdW are close kin, so their agreement shows little. Gases are ideal, with their translation, rigid rotation, symmetry number and spin. Calculated vibrations are r²SCAN+rVV10's harmonic ones, of the whole molecule and of the surface's light atoms that it engages. A small imaginary one counts as real, and any under 50 cm⁻¹ is raised to that. Estimated vibrations come from a rule of ours, which turns a gas's rigid motions into soft vibrations and is fitted to calculated ones, so their prefactors are only typical ones. On 919 calculated states, most of them outside that fit, it misses the free energy's thermal part by 12% on average (about 13-fold in a rate at 280 °C), and by far more with bulky ligands, so it's shifted to match a like calculated state where there is one. For a bulky precursor that is bonded or reacting on an insulator's layer, that shift instead comes from fits of ours to how tightly its structure is held, made on about 4,000 calculated states. With each face left out in turn, they miss those states' thermal part by 5% on average (about threefold in a rate at 250 °C). They're less sure in the most crowded states, and at a top that is no saddle. On a conductor's layer the same fits are used, and are less sure, since they were made on insulators. They're corrected there by half of their mean miss on the clean face, for that precursor or else for others. Every site is taken to cover 0.2 nm², to match the calculated one, to ignore its neighbours and to trap each molecule that strikes it while it's empty. Desorption follows from that by detailed balance. “At once” marks a constant over kT/h, about 10¹³ s⁻¹, where this theory fails and no spread is given. A reaction's rate is how fast an unreacted site is converted for good, if that were its only reaction. A product can fall back until its by-product leaves, or until a further step uses it up, which is assumed to take a second. Only the time that a site spends unreacted is counted, so a rate can exceed that step's. A layer's group that leaves as a molecule counts as lost only once it's in the gas. An H atom that splits off an arriving molecule on a metal is assumed not to return. The rate includes the wait for a molecule, so it can't exceed the collisions, and methods that all reach that limit may still differ on the barrier. Tunnelling, other conformers and a weakly bound molecule's free gliding are left out, so the spread isn't the whole error. These are single steps on an ideal face, and not rates of growth.", "celsius": [150, 250, 350], "pressures_Pa": {"precursor": 10, "inhibitor": 100, "co-reactant": 100}}, "surfaces": {"Ru(0001)": {"is": "bare Ru(0001)", "work_function_eV": {"r²SCAN+rVV10": 5.15}}, "HfO₂": {"is": "amorphous HfO₂ with 6.7 OH per nm²", "note": "This is one patch of 1.2 nm² of one glass, whose sites differ from each other and from other patches'.", "slab's_band_edges_from_the_vacuum_eV": {"r²SCAN+rVV10": {"highest_filled": -5.69, "lowest_empty": -1.4}, "HSE06-D3(BJ)": {"highest_filled": -6.39, "lowest_empty": -1.07}}}}, "precursor_on_the_clean_surfaces": {"Ru(0001)": {"cell": "1.01 nm², 64 atoms before the gas, 3×3 k-points and 510 eV", "doubts": ["Some of these results are doubtful; see the notes after them."], "whole_molecule": {"held_by": "3 bonds between its Hf and the face's Ru and 3 bonds between its N and the face's Ru", "shortest_distances_Å": {"its Hf to the face's Ru": 2.85, "its N to the face's Ru": 2.22}, "its_most_stretched_bond": "Hf–N, by 5%", "bader_charge_of_the_bound_molecule_e": 0.01, "binding_energy_eV": {"r²SCAN+rVV10": -4.0, "rev-vdW-DF2": -3.24, "optB88-vdW": -3.21, "spread": "0.79 eV (20%)"}, "vibrations": "calculated", "desorption": {"log10_rate_constant_per_second": {"r²SCAN+rVV10": [-23.9, -14.8, -8.6], "rev-vdW-DF2": [-14.8, -7.4, -2.5], "optB88-vdW": [-14.5, -7.2, -2.3], "spread": [9.4, 7.6, 6.3]}}}, "fastest_reaction_by_r²SCAN+rVV10_at_250_C": {"equation": "Hf(NMe₂)₄ → C₈H₂₃HfN₄* + H*, by C–H scission", "doubts": ["Some of these results are doubtful; see the notes after them."], "sort": "scission of one of its C–H bonds", "lengths_at_its_top_Å": {"C–H, parting": 1.52}, "bader_charge_of_the_gas's_atoms_at_its_end_e": -0.48, "reaction_energy_eV": {"r²SCAN+rVV10": -4.51, "rev-vdW-DF2": -3.7, "optB88-vdW": -3.55, "spread": "0.96 eV (21%)"}, "vibrations": "calculated", "notes_on_the_results": {"doubts": ["On its path the molecule comes near its periodic image, so the values include that contact."]}}, "other_reactions": [{"equation": "Hf(NMe₂)₄ → Hf(NMe₂)₃* + NMe₂*", "doubts": ["Some of these results are doubtful; see the notes after them."], "r²SCAN+rVV10": {"reaction_energy_eV": -3.94}, "notes_on_the_results": {"doubts": ["At 250 °C its product mostly falls back.", "On its path the molecule comes near its periodic image, so the values include that contact."]}}], "notes_on_the_results": {"doubts": ["The bound molecule comes within 2.8 Å of its periodic image, so its energy includes that contact."]}}, "HfO₂": {"doubts": ["Some of these results are doubtful; see the notes after them."], "whole_molecule": {"held_by": "1 bond between its Hf and the face's O, 1 bond between its N and the face's Hf and 1 hydrogen bond between its N and the face's H", "shortest_distances_Å": {"its Hf to the face's O": 2.13, "its N to the face's Hf": 2.33, "its N to the face's H": 1.88}, "its_most_stretched_bond": "Hf–N, by 11%", "bader_charge_of_the_bound_molecule_e": 0.07, "binding_energy_eV": {"r²SCAN+rVV10": -2.19, "rev-vdW-DF2": -1.83, "optB88-vdW": -2.14, "HSE06-D3(BJ)": -2.18, "ωB97M-V": -2.24, "spread": "0.41 eV (19%)"}, "vibrations": "calculated", "desorption": {"log10_rate_constant_per_second": {"r²SCAN+rVV10": [-2.5, 2.2, 5.5], "rev-vdW-DF2": [1.7, 5.7, 8.3], "optB88-vdW": [-1.9, 2.7, 5.9], "HSE06-D3(BJ)": [-2.4, 2.3, 5.5], "ωB97M-V": [-3.2, 1.7, 5.0], "spread": [4.9, 4.0, 3.3]}}}, "fastest_reaction_by_r²SCAN+rVV10_at_250_C": {"equation": "O–H* + Hf(NMe₂)₄ → O–Hf(NMe₂)₃* + HNMe₂", "doubts": ["Some of these results are doubtful; see the notes after them."], "sort": "exchange of its NMe₂ with the face's O–H", "lengths_at_its_top_Å": {"O–H, parting": 1.1, "H–N, forming": 1.5, "Hf–O, forming": 2.56}, "desorption_barrier_of_the_by_product_eV": {"r²SCAN+rVV10": 1.08, "rev-vdW-DF2": 0.94, "optB88-vdW": 1.08, "HSE06-D3(BJ)": 0.92, "ωB97M-V": 1.17, "spread": "0.25 eV (23%)"}, "vibrations": "calculated and estimated", "notes_on_the_results": {"doubts": ["Another proposed path, which might be lower, came to nothing in DFT."]}}, "other_reactions": [{"equation": "Hf(NMe₂)₄ → HfC₈H₂₄N₄(H)*, with what it took from the face in brackets", "no_result": "DFT followed it, but its top, its product or its rate was unsound, so its values are left out. As calculated it wasn't clearly faster than those that are given, though it might be."}, {"equation": "Hf(NMe₂)₄ → Hf(NMe₂)₃* + NMe₂*", "no_result": "DFT followed it, but its top, its product or its rate was unsound, so its values are left out. As calculated it wasn't clearly faster than those that are given, though it might be."}], "notes_on_the_results": {"doubts": ["The face has rearranged under the bound molecule, in that 1 of its Hf–O bonds parted. The binding includes that, and no barrier to it was searched for."]}}}, "inhibitor_on_the_clean_surfaces": {"Ru(0001)": {"cell": "1.01 nm², 64 atoms before the gas, 3×3 k-points and 510 eV", "whole_molecule": {"held_by": "3 bonds between its N and the face's Ru and 6 bonds between its C and the face's Ru", "shortest_distances_Å": {"its N to the face's Ru": 2.11, "its C to the face's Ru": 2.19}, "its_most_stretched_bond": "N–N, by 10%", "bader_charge_of_the_bound_molecule_e": -0.93, "binding_energy_eV": {"r²SCAN+rVV10": -3.14, "rev-vdW-DF2": -2.73, "optB88-vdW": -2.46, "spread": "0.68 eV (22%)"}, "vibrations": "calculated", "desorption": {"log10_prefactor_per_second_at_250_C": 19.4, "log10_rate_constant_per_second": {"r²SCAN+rVV10": [-18.5, -11.2, -6.3], "rev-vdW-DF2": [-13.5, -7.2, -3.0], "optB88-vdW": [-10.3, -4.6, -0.8], "spread": [8.2, 6.6, 5.5]}}}, "fastest_reaction_by_r²SCAN+rVV10_at_250_C": {"equation": "benzotriazole → C₆H₅N₃*, with its ring open", "doubts": ["Some of these results are doubtful; see the notes after them."], "sort": "scission of its N–N bond", "lengths_at_its_top_Å": {"N–N, parting": 1.95}, "bader_charge_of_the_gas's_atoms_at_its_end_e": -1.55, "reaction_energy_eV": {"r²SCAN+rVV10": -4.64, "rev-vdW-DF2": -4.07, "optB88-vdW": -3.76, "spread": "0.88 eV (19%)"}, "vibrations": "calculated", "log10_prefactor_per_second_at_250_C": 13.4, "notes_on_the_results": {"doubts": ["Its reaction energy is that of a lower form of the product, to which no way was calculated."]}}, "other_reactions": [{"equation": "benzotriazole → C₆H₄N₃* + H*, by N–H scission", "doubts": ["Some of these results are doubtful; see the notes after them."], "r²SCAN+rVV10": {"reaction_energy_eV": -3.74}, "notes_on_the_results": {"doubts": ["Its reaction energy is that of a lower form of the product, to which no way was calculated."]}}, {"equation": "benzotriazole → C₆H₄N₃* + H*, by C–H scission", "r²SCAN+rVV10": {"reaction_energy_eV": -2.91}}]}, "HfO₂": {"whole_molecule": {"held_by": "1 bond between its N and the face's Hf, 1 hydrogen bond between its N and the face's H and 1 hydrogen bond between its H and the face's O", "shortest_distances_Å": {"its N to the face's Hf": 2.47, "its N to the face's H": 1.94, "its H to the face's O": 2.02}, "bader_charge_of_the_bound_molecule_e": 0.05, "binding_energy_eV": {"r²SCAN+rVV10": -1.6, "rev-vdW-DF2": -1.4, "optB88-vdW": -1.62, "HSE06-D3(BJ)": -1.71, "ωB97M-V": -1.63, "spread": "0.31 eV (19%)"}, "vibrations": "calculated", "desorption": {"log10_prefactor_per_second_at_250_C": 18.5, "log10_rate_constant_per_second": {"r²SCAN+rVV10": [0.7, 4.1, 6.4], "rev-vdW-DF2": [3.2, 6.1, 8.1], "optB88-vdW": [0.5, 4.0, 6.3], "HSE06-D3(BJ)": [-0.6, 3.1, 5.5], "ωB97M-V": [0.5, 3.9, 6.2], "spread": [3.8, 3.0, 2.6]}}}, "fastest_reaction_by_r²SCAN+rVV10_at_250_C": {"equation": "benzotriazole → C₆H₄N₃* + H*, by N–H scission", "doubts": ["Some of these results are doubtful; see the notes after them."], "sort": "scission of its N–H bond", "lengths_at_its_top_Å": {"N–H, parting": 1.28, "H–O, forming": 1.2, "N–Hf, forming": 2.54}, "bader_charge_of_the_gas's_atoms_at_its_end_e": -0.11, "reaction_energy_eV": {"r²SCAN+rVV10": -1.56, "rev-vdW-DF2": -1.28, "optB88-vdW": -1.5, "HSE06-D3(BJ)": -1.65, "ωB97M-V": -1.55, "spread": "0.37 eV (24%)"}, "vibrations": "calculated", "log10_prefactor_per_second_at_250_C": 12.7, "notes_on_the_results": {"doubts": ["By r²SCAN+rVV10 at 250 °C its product mostly falls back, so its rate rests on the assumed further step, and would be higher if that is quicker."]}}, "other_reactions": [{"equation": "OH* + benzotriazole → C₆H₄N₃* + H₂O", "doubts": ["Some of these results are doubtful; see the notes after them."], "r²SCAN+rVV10": {"reaction_energy_with_the_by_product_in_the_gas_eV": 0.71}, "notes_on_the_results": {"doubts": ["At 250 °C its product mostly falls back.", "Its rate has the by-product leave before the product takes its settled form. If the two go together, the reaction may last more readily than its rate says, by up to 6.9 decades in r²SCAN+rVV10 at 250 °C.", "A path with a saddle 0.30 eV lower was passed over, for its poorer product or its other stages."]}}]}}, "inhibitor_layers": {"Ru(0001)": {"form": "a layer of C₆H₅N₃ from benzotriazole, held by N–Ru and C–Ru bonds (benzotriazole → C₆H₅N₃*)", "molecules_in_the_cell": 3, "molecules_per_nm2": 1.9, "height_Å": 3.2, "bonds_to_the_face": {"C–Ru": {"for_each_molecule": 4.3, "mean_Å": 2.31}, "N–Ru": {"for_each_molecule": 6.0, "mean_Å": 2.07}}, "share_of_the_face_hidden_from_above": 0.8, "widest_opening_from_above_Å": 3.4, "widest_opening_with_one_missing_Å": 5.8, "energy_of_adding_the_first_eV": {"r²SCAN+rVV10": -4.78, "rev-vdW-DF2": -4.21, "optB88-vdW": -3.9, "spread": "0.88 eV (18%)"}}, "HfO₂": {"form": "a layer of C₆H₄N₃ from benzotriazole, held by N–Hf bonds, in place of some of the face's OH (benzotriazole + OH* → C₆H₄N₃* + H₂O)", "molecules_in_the_cell": 5, "molecules_per_nm2": 4.2, "height_Å": 4.6, "bonds_to_the_face": {"N–Hf": {"for_each_molecule": 2.2, "mean_Å": 2.37}}, "share_of_the_face_hidden_from_above": 0.95, "widest_opening_from_above_Å": 1.5, "widest_opening_with_one_missing_Å": 1.6, "face's_protons_left_in_the_cell": {"O–H": 3}, "energy_of_adding_the_first_eV": {"r²SCAN+rVV10": -0.5, "rev-vdW-DF2": -0.4, "optB88-vdW": -0.48, "HSE06-D3(BJ)": -0.64, "ωB97M-V": -0.46, "spread": "0.24 eV (48%)"}, "loss_by_heat": {"equation": "C₆H₄N₃* + H* → benzotriazole", "doubts": ["Some of these results are doubtful; see the notes after them."], "note": "In r²SCAN+rVV10 its top is crossed far faster than this, and the rate is set by the escape of what leaves.", "reaction_energy_with_the_by_product_adsorbed_eV": {"r²SCAN+rVV10": 0.14, "rev-vdW-DF2": 0.1, "optB88-vdW": 0.07, "HSE06-D3(BJ)": 0.14, "ωB97M-V": 0.14, "spread": "0.07 eV (50%)"}, "reaction_energy_with_the_by_product_in_the_gas_eV": {"r²SCAN+rVV10": 1.17, "rev-vdW-DF2": 1.15, "optB88-vdW": 1.45, "HSE06-D3(BJ)": 1.21, "ωB97M-V": 1.3, "spread": "0.30 eV (26%)"}, "vibrations": "calculated", "log10_rate_per_molecule_per_second": {"r²SCAN+rVV10": [3.8, 6.3, 8.0], "rev-vdW-DF2": [4.0, 6.5, 8.2], "optB88-vdW": [0.4, 3.6, 5.7], "HSE06-D3(BJ)": [3.2, 5.9, 7.6], "ωB97M-V": [2.2, 5.0, 6.9], "spread": [3.6, 2.9, 2.5]}, "notes_on_the_results": {"doubts": ["The layer is crowded, in that its weakest molecule gains 0.4 eV less than a lone one in r²SCAN+rVV10. Any one molecule's loss can relieve that, so a fast loss may only thin the layer."]}}, "loss_by_H₂O": {"equation": "C₆H₄N₃* + H₂O → benzotriazole + OH*", "doubts": ["Some of these results are doubtful; see the notes after them."], "reaction_energy_with_the_by_product_in_the_gas_eV": {"r²SCAN+rVV10": 0.21, "rev-vdW-DF2": 0.16, "optB88-vdW": 0.34, "HSE06-D3(BJ)": 0.28, "ωB97M-V": 0.3, "spread": "0.18 eV (86%)"}, "vibrations": "calculated", "log10_rate_per_molecule_per_second": {"r²SCAN+rVV10": [3.9, 5.2, 5.4], "rev-vdW-DF2": [5.3, 5.4, 5.5], "optB88-vdW": [3.1, 4.1, 4.5], "HSE06-D3(BJ)": [3.9, 4.6, 5.0], "ωB97M-V": [2.9, 4.4, 4.8], "spread": [2.4, 1.3, 1.0]}, "notes_on_the_results": {"doubts": ["The layer is crowded, in that its weakest molecule gains 0.4 eV less than a lone one in r²SCAN+rVV10. Any one molecule's loss can relieve that, so a fast loss may only thin the layer."]}}}}, "precursor_on_a_full_layer": {"Ru(0001)": {"cell": "1.57 nm², with 142 atoms in the slab and its layer, 2×2 k-points and a cutoff of 510 eV", "whole_molecule": {"held_by": "bonding of its Hf to an inhibitor's N, bonding of its N to the face's Ru and hydrogen bonding of its N to an inhibitor's H", "shortest_distances_Å": {"its N to an inhibitor's H": 2.12, "its N to the face's Ru": 2.18, "its Hf to an inhibitor's N": 2.31}, "height_of_its_Hf_above_the_undisturbed_layer's_highest_heavy_atom_Å": 0.2, "bader_charge_of_the_bound_molecule_e": 0.15, "binding_energy_eV": {"r²SCAN+rVV10": -1.4, "rev-vdW-DF2": -0.97, "optB88-vdW": -1.3, "spread": "0.43 eV (31%)"}, "vibrations": "estimated", "desorption": {"log10_prefactor_per_second_at_250_C": 24.1, "log10_rate_constant_per_second": {"r²SCAN+rVV10": [7.4, 10.6, 12.8], "rev-vdW-DF2": [12.5, "at once", "at once"], "optB88-vdW": [8.6, 11.6, "at once"], "spread": [5.1, null, null]}}}, "fastest_reaction_by_r²SCAN+rVV10_at_250_C": {"equation": "Hf(NMe₂)₄ → C₈H₂₃HfN₄* + H*, by C–H scission", "doubts": ["Some of these results are doubtful; see the notes after them."], "sort": "scission of one of its C–H bonds", "lengths_at_its_top_Å": {"C–H, parting": 1.58}, "vibrations": "estimated", "log10_prefactor_per_second_at_250_C": 16.4, "notes_on_the_results": {"doubts": ["By r²SCAN+rVV10 at 250 °C its H could return within a second, so its rate holds only if that H is carried off."]}}, "other_reactions": [{"equation": "Hf(NMe₂)₄ → Hf(NMe₂)₃* + NMe₂*", "doubts": ["Some of these results are doubtful; see the notes after them."], "notes_on_the_results": {"doubts": ["At 250 °C its product mostly falls back.", "Its saddle wasn't followed down to the reactants and the products."]}}, {"equation": "[C₆H₄N₃]H* + Hf(NMe₂)₄ → [C₆H₄N₃]Hf(NMe₂)₃* + HNMe₂, where the inhibitor's group is in square brackets", "r²SCAN+rVV10": {"reaction_energy_with_the_by_product_in_the_gas_eV": -1.3}, "notes_on_the_results": {"doubts": ["Its own way in had a hump, which isn't counted, since in the learned potential another pose gets to the face more easily. No path between the two was searched."]}}]}, "HfO₂": {"note": "These take the layer as given, though r²SCAN+rVV10 doesn't show it to stay at 150 or 250 or 350 °C.", "not_searched": ["The clean face's reaction Hf(NMe₂)₄ → Hf(NMe₂)₃* + NMe₂* wasn't searched here."], "whole_molecule": {"held_by": "no bond or hydrogen bond, going by distances", "shortest_distances_Å": {"its Hf to an inhibitor's H": 3.13}, "height_of_its_Hf_above_the_undisturbed_layer's_highest_heavy_atom_Å": 1.8, "bader_charge_of_the_bound_molecule_e": 0.01, "binding_energy_eV": {"r²SCAN+rVV10": -0.86, "rev-vdW-DF2": -0.72, "optB88-vdW": -1.09, "HSE06-D3(BJ)": -0.85, "ωB97M-V": -0.99, "spread": "0.37 eV (43%)"}, "vibrations": "estimated", "desorption": {"log10_prefactor_per_second_at_250_C": 19.1, "log10_rate_constant_per_second": {"r²SCAN+rVV10": [10.2, 11.9, 13.1], "rev-vdW-DF2": [11.8, "at once", "at once"], "optB88-vdW": [7.5, 9.7, 11.2], "HSE06-D3(BJ)": [10.3, 12.0, "at once"], "ωB97M-V": [8.7, 10.7, 12.0], "spread": [4.3, null, null]}}}, "other_reactions": [{"equation": "O–H* + Hf(NMe₂)₄ → O–Hf(NMe₂)₃* + HNMe₂", "doubts": ["Its way in between the inhibitors wasn't followed all the way from the gas, and may have a higher point.", "Some of these results are doubtful; see the notes after them."], "r²SCAN+rVV10": {"reaction_energy_with_the_by_product_in_the_gas_eV": 1.45}, "notes_on_the_results": {"doubts": ["Its saddle wasn't followed down to the reactants and the products.", "The search drew one of the face's own O atoms 3.4 Å up, and the energies include that. No barrier to that was calculated.", "The search drew one of the face's own O atoms 3.4 Å up in the products, and the energies include that. No barrier to that was calculated.", "Other bonds changed too, or an inhibitor was pushed up, and the energies include that."]}}, {"equation": "Hf(NMe₂)₄ → HfC₈H₂₄N₄(H)*, with what it took from the face in brackets", "doubts": ["Some of these results are doubtful; see the notes after them."], "notes_on_the_results": {"doubts": ["Its product is a neutral HfC₁₄H₂₉N₇ with no bond to the face or the layer, which could desorb. That wasn't calculated, so its rate isn't that of anything's staying, and leaves out any escape before that product falls back.", "The search moved inhibitors by up to 2.9 Å across the face, and the energies include that. No barrier to those moves was calculated, so the layer may block more than this shows.", "Other bonds changed too, or an inhibitor was pushed up, and the energies include that."]}}]}}, "precursor_on_a_layer_with_one_molecule_missing": {"Ru(0001)": {"cell": "1.57 nm², with 128 atoms in the slab and its layer, 2×2 k-points and a cutoff of 510 eV", "not_searched": ["No further reaction was searched, since in the learned potential the precursor reacts freely with the face itself."], "whole_molecule": {"held_by": "bonding of its N to the face's Ru and bonding of its Hf to the face's Ru", "shortest_distances_Å": {"its Hf to the face's Ru": 3.11, "its N to the face's Ru": 2.19}, "height_of_its_Hf_above_the_undisturbed_layer's_highest_heavy_atom_Å": 0.6, "bader_charge_of_the_bound_molecule_e": 0.1, "binding_energy_eV": {"r²SCAN+rVV10": -2.61, "rev-vdW-DF2": -1.96, "optB88-vdW": -2.08, "spread": "0.65 eV (25%)"}, "vibrations": "estimated", "desorption": {"log10_prefactor_per_second_at_250_C": 24.3, "log10_rate_constant_per_second": {"r²SCAN+rVV10": [-6.3, -0.5, 3.5], "rev-vdW-DF2": [1.4, 5.8, 8.7], "optB88-vdW": [0.0, 4.6, 7.8], "spread": [7.7, 6.3, 5.2]}}}, "fastest_reaction_by_r²SCAN+rVV10_at_250_C": {"equation": "Hf(NMe₂)₄ → C₈H₂₃HfN₄* + H*, by C–H scission", "sort": "scission of one of its C–H bonds", "lengths_at_its_top_Å": {"C–H, parting": 1.5}, "vibrations": "estimated", "log10_prefactor_per_second_at_250_C": 13.3}}, "HfO₂": {"note": "These take the layer as given, though r²SCAN+rVV10 doesn't show it to stay at 150 or 250 or 350 °C.", "not_searched": ["The clean face's reaction Hf(NMe₂)₄ → Hf(NMe₂)₃* + NMe₂* wasn't searched here."], "whole_molecule": {"held_by": "no bond or hydrogen bond, going by distances", "shortest_distances_Å": {"its H to an inhibitor's H": 2.13}, "height_of_its_Hf_above_the_undisturbed_layer's_highest_heavy_atom_Å": 0.8, "bader_charge_of_the_bound_molecule_e": 0.0, "binding_energy_eV": {"r²SCAN+rVV10": -0.79, "rev-vdW-DF2": -0.69, "optB88-vdW": -1.05, "HSE06-D3(BJ)": -0.86, "ωB97M-V": -0.91, "spread": "0.36 eV (46%)"}, "vibrations": "estimated", "desorption": {"log10_prefactor_per_second_at_250_C": 19.1, "log10_rate_constant_per_second": {"r²SCAN+rVV10": [11.0, 12.5, "at once"], "rev-vdW-DF2": [12.2, "at once", "at once"], "optB88-vdW": [8.0, 10.1, 11.5], "HSE06-D3(BJ)": [10.2, 11.9, 13.1], "ωB97M-V": [9.6, 11.5, 12.7], "spread": [4.2, null, null]}}}, "fastest_reaction_by_r²SCAN+rVV10_at_250_C": {"equation": "Hf(NMe₂)₄ → HfC₈H₂₄N₄(H)*, with what it took from the face in brackets", "doubts": ["Some of these results are doubtful; see the notes after them."], "sort": "a reaction in which the face's O–H bond parts", "lengths_at_its_top_Å": {"O–H, parting": 1.01, "N–H, forming": 1.9}, "vibrations": "calculated and estimated", "log10_prefactor_per_second_at_250_C": 9.8, "notes_on_the_results": {"doubts": ["Its saddle wasn't followed down to the reactants and the products.", "Other bonds changed too, or an inhibitor was pushed up, and the energies include that."]}}, "other_reactions": [{"equation": "O–H* + Hf(NMe₂)₄ → O–Hf(NMe₂)₃* + HNMe₂", "doubts": ["Some of these results are doubtful; see the notes after them."], "r²SCAN+rVV10": {"reaction_energy_with_the_by_product_in_the_gas_eV": 0.0}, "notes_on_the_results": {"doubts": ["Its saddle wasn't followed down to the reactants and the products.", "The search drew one of the face's own O atoms 2.6 Å up, and the energies include that. No barrier to that was calculated.", "The search drew one of the face's own O atoms 2.7 Å up in the products, and the energies include that. No barrier to that was calculated.", "Other bonds changed too, or an inhibitor was pushed up, and the energies include that."]}}]}}, "comparison": {"about": "These are calculated steps on ideal slabs, and no forecast of whether or where a film grows, even where the methods agree. A rule that we built on such steps called 22 of 50 published cases of selective deposition rightly (44%), where always saying “no selectivity” gets 25. What follows comes from the same states as the rates above. The precursor's uptake is how often an empty site gains it for at least a second. Where the bound molecule stays that long, every collision is assumed to count, less any that a calculated saddle before that state turns back. Otherwise it's the collisions times the chance of its likeliest reaction that leaves its central atom there. It has a range where a product can fall back or carry that atom off, or where the whole molecule, if it ignored its neighbours, would fill most sites but leaves within a second, as the further step that uses that state up takes a second or no time. Where r²SCAN+rVV10 has a by-product leave within that second, its calculated exit is the further step, and gives no range. By our own criterion the inhibitor stays where a lone molecule takes the layer's form within 100 s at 100 Pa, and then can't return to the gas within a second. A form that loses an H to a metal, or an acidic one to a bare metallic nitride's N or a metal's adsorbed O (whose hop to the metal is assumed), stays instead unless it's over 0.2 eV uphill in free energy, with that H adsorbed or gone as H₂ at 0.1 Pa, and always where we lack the H's energy. The layer is then taken to be complete, unless heat removes one of its molecules, or takes one over the top of a scission on a metal (other than a β hydrogen's), within a second, which may only thin it, and the precursor then has no rate. Nor has it where a form that wouldn't last crosses such a top, or loses one of two fragments other than H, sooner than it returns to the gas. Otherwise, where no form stays the surface is taken to be clean, though a few molecules may still break there, and where only another form does, whose layer wasn't calculated, the precursor has no rate. A layer is full by our own cut-off on what a further molecule gains, and a missing molecule's site is as it was before the inhibitor came. Further bonds, cross-links and reactions of a molecule's leftover ligands are left out, and only a few sorts of loss were searched. A form that has given off a by-product is assumed not to return, though on a hydroxylated oxide it might, by taking a neighbouring OH's proton.", "the_inhibitor's_fate": {"Ru(0001)": {"note": "These leave out its decomposition, which has no calculated rate.", "r²SCAN+rVV10": ["stays unless it decomposes", "stays unless it decomposes", "stays unless it decomposes"], "rev-vdW-DF2": ["stays unless it decomposes", "stays unless it decomposes", "stays unless it decomposes"], "optB88-vdW": ["stays unless it decomposes", "stays unless it decomposes", "stays unless it decomposes"]}, "HfO₂": {"r²SCAN+rVV10": ["has no known fate (its layer's energies and a lone molecule's disagree)", "has no known fate (its layer's energies and a lone molecule's disagree)", "thins or decomposes"], "rev-vdW-DF2": ["has no known fate (its layer's energies and a lone molecule's disagree)", "has no known fate (its layer's energies and a lone molecule's disagree)", "thins or decomposes"], "optB88-vdW": ["has no known fate (its layer's energies and a lone molecule's disagree)", "has no known fate (its layer's energies and a lone molecule's disagree)", "thins or decomposes"], "HSE06-D3(BJ)": ["stays in another form", "has no known fate (its layer's energies and a lone molecule's disagree)", "thins or decomposes"], "ωB97M-V": ["has no known fate (its layer's energies and a lone molecule's disagree)", "has no known fate (its layer's energies and a lone molecule's disagree)", "thins or decomposes"]}}, "log10_of_the_precursor's_uptake_on_Ru(0001)_over_that_on_HfO₂": {"without the inhibitor": {"r²SCAN+rVV10": [0.0, 0.0, 0.0], "rev-vdW-DF2": [0.0, 0.0, 0.2], "optB88-vdW": [0.0, 0.0, 0.0], "spread": [0.0, 0.0, 0.2]}}, "at_250_C": {"the inhibitor": "By r²SCAN+rVV10, on Ru(0001) the inhibitor stays unless it decomposes, and on HfO₂ it has no known fate (its layer's energies and a lone molecule's disagree). On Ru(0001) one more molecule would still lower the free energy, by about 0.9 eV, so a real layer is probably denser, and may block better. On Ru(0001) no rate is given for the layer's loss by heat or H₂O. On HfO₂ the inhibitor would react in about 10^2.6 s, so a longer dose or a slightly lower barrier would leave some of it.", "without the inhibitor": "By r²SCAN+rVV10, on Ru(0001) the precursor binds by 4.0 eV and stays, and is assumed to be taken up at every collision, which is an upper limit, as any barrier on its way in is left out. On HfO₂ the precursor is taken up by reacting (O–H* + Hf(NMe₂)₄ → O–Hf(NMe₂)₃* + HNMe₂), at about 10^4 s⁻¹. Its calculated uptake is within tenfold on the two by all 3 methods. It's over 1 s⁻¹ on both by all 3 methods."}}}